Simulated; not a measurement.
{"formula": "FeSb(PO4)2", "space_group": "P2_1/m", "property": "lattice thermal conductivity", "of": {"temperature_K": 300}, "method": {"name": "harmonic phonons by finite displacements in r²SCAN+U+rVV10", "program": "Our DFT code for the forces and phonopy 4.13 for the interpolation, with our own scripts for the force constants and sums", "known_error": "In our tests of r²SCAN, 11 of 136 crystals with a measured structure had an imaginary mode, and in 7 crystals whose lowest mode was at 20i to 73i cm⁻¹, VASP's lay within 9 cm⁻¹ of it."}, "notes": ["Its magnetic state has less symmetry than its space group, as has any distortion that comes with it, which can split modes, and where it makes two kinds of one named point, the softer is listed.", "Wavevectors q are in the reciprocal axes of the conventional cell.", "The values leave out spin–orbit coupling.", "The remaining notes are on the crystal's structure and ground state.", "In our tests on oxides, the gap in r²SCAN with a U missed measured ones by 0.5 eV on average, and was about as often too wide as too narrow.", "r²SCAN+U+rVV10 can choose the wrong magnetic order, or give one to a crystal that really has none."], "caution": "Some of these results are doubtful; see the notes after them.", "structure": {"cell": {"a": 4.86, "b": 6.319, "c": 9.874, "beta": 99.29}, "sites": [["Fe", "2e", 0.1522, 0.25, 0.2087], ["Sb", "2e", 0.2713, 0.25, 0.6723], ["P", "2e", 0.7583, 0.25, 0.3966], ["P", "2e", 0.854, 0.25, 0.8918], ["O", "2e", 0.1538, 0.25, 0.8553], ["O", "2e", 0.442, 0.25, 0.3724], ["O", "2e", 0.8603, 0.25, 0.5501], ["O", "2e", 0.8852, 0.25, 0.0479], ["O", "4f", 0.1166, 0.5678, 0.6798], ["O", "4f", 0.3025, 0.55, 0.1694]], "relaxed_in": "r²SCAN+U+rVV10 (U = 2.5 eV on Fe)", "starting_structure": "a calculated one from the Materials Project"}, "values": {"conductivity_W_per_m_K": null}, "ground_state": {"method": "r²SCAN+U+rVV10", "program": "our DFT code", "energy_above_hull_meV_per_atom": 44, "magnetic_order": "antiferromagnetic"}, "notes_on_the_results": {"notes": ["No conductivity was calculated, since the Boltzmann equation needs every phonon to be real.", "There are imaginary modes at 1 of the 8 wavevectors that were calculated. The lowest calculated mode is 25i cm⁻¹ at q = (1/2, 0, 0). It has 90% of its kinetic energy on O. O moves furthest. So the crystal would probably distort at 0 K, unless zero-point motion prevents it. Heat can make such a structure stable, which harmonic phonons can't show.", "The remaining notes are on the crystal's structure and ground state.", "The crystal's relaxation moved far from the starting structure.", "The crystal's strongest bonds, judged by their lengths, formed layers before its relaxation, and now form a three-dimensional network."]}, "run_times": {"this_property": ["Our DFT code, r²SCAN+U+rVV10 single point, 334 runs (spin-polarised): from 19 s (48 atoms, 48 k-points) to 5.3 min (96 atoms, 24 k-points) on 16 vCPUs, summing to 11 h.", "Our DFT code, PBEsol+U single point, 2 runs (48 atoms, spin-polarised): 14 s (20 k-points) and 93 s (72 k-points) on 16 vCPUs (Intel Xeon).", "Our DFT code, PBEsol+U relaxation (48 atoms, 20 k-points, spin-polarised, 13 steps): 57 s on 16 vCPUs (Intel Xeon).", "Our DFT code, PBEsol+U single point with band energies, 3 runs (48 atoms, 72 k-points, spin-polarised): from 1.9 min (bands at 15 k-points) to 2.8 min (bands at 102 k-points) on 16 vCPUs (Intel Xeon), summing to 6.8 min.", "Our DFT code, PBEsol+U DFPT permittivity and Born charges with their ground state (48 atoms, 30 k-points, further k-points of its own for the field's response, spin-polarised): 3.7 min on 16 vCPUs (AMD EPYC).", "phonopy, phonon spectrum and thermal properties from given force constants (24 atoms): 10 s on 4 vCPUs (AMD EPYC).", "phonopy, phonon density of states from given force constants (24 atoms): 4 s on 4 vCPUs (AMD EPYC).", "Together these used 177 vCPU-hours."]}}